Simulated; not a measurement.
{"formula": "Mg(NO3)2·6H2O", "space_group": "P2_1/c", "property": "orbital make-up of the electronic states", "method": {"name": "r²SCAN+rVV10, with Löwdin's projections of the states", "program": "our DFT code", "known_error": "In our tests on 61 crystals, our DFT code and VASP agreed within 0.05 eV on a centre and 1 point on a share nine times in ten, but another choice of orbitals often changes a share by 10 to 60% of itself, and typically moves a centre by 0.1 eV, or by 0.3 for an early metal's d and 0.7 for a metal's p."}, "notes": ["Our DFT code projects the states on free atoms' orbitals, made orthogonal by Löwdin's method, and our own script averages over energy, so counts and shares are approximate.", "A shell's centre is the mean energy of the middle 80% of its filled states, over all its element's atoms, and its marks are the means around their 10% and 90% points. Its count includes its share of the bonds, so a formally empty shell has one too.", "What a shell has below the lowest energy that is counted, as in the 2s bands of N, O and F, is left out, so its count can be short.", "Energies are from the valence-band top, and states are counted down to −12 eV. A shell may have gaps between its marks, so its centre is a mean and needn't be a level. Weight in a distant band can pull a mark far out, and the centre too.", "The shares of the highest filled and the lowest empty state are means over any states that are degenerate with them. Those within 0.3 eV can differ, since a flatter band nearby can outweigh that state.", "The rest of the states lies in shells that aren't named, such as most elements' outer s, or in no orbital, as between the atoms. Most metals' empty p shells aren't projected on, so their neighbours' counts and shares take in part of that weight.", "The remaining notes are on the crystal's structure and ground state.", "In a crystal of molecules, the gap in r²SCAN+rVV10 was typically 35 to 45% narrower than by G₀W₀ in our tests."], "structure": {"cell": {"a": 6.206, "b": 12.315, "c": 6.333, "beta": 95.05}, "sites": [["N", "4e", 0.469, 0.2035, 0.5456], ["H", "4e", 0.0695, 0.214, 0.0021], ["H", "4e", 0.1822, 0.6924, 0.5295], ["H", "4e", 0.192, 0.0592, 0.6539], ["H", "4e", 0.1996, 0.5673, 0.1424], ["H", "4e", 0.3742, 0.5121, 0.7657], ["H", "4e", 0.3997, 0.0853, 0.1079], ["Mg", "2a", 0, 0, 0], ["O", "4e", 0.0407, 0.6631, 0.556], ["O", "4e", 0.1425, 0.5073, 0.2186], ["O", "4e", 0.2778, 0.1922, 0.5896], ["O", "4e", 0.2994, 0.0315, 0.1548], ["O", "4e", 0.4111, 0.6229, 0.9654], ["O", "4e", 0.4593, 0.7031, 0.4871]], "relaxed_in": "r²SCAN+rVV10", "starting_structure": "a calculated one from the Materials Project"}, "values": {"filled_shells": {"N 2p": {"electrons_per_atom": 1.8, "centre_eV": -7.66, "lower_mark_eV": -8.2, "upper_mark_eV": -6.7}, "H 1s": {"electrons_per_atom": 0.4, "centre_eV": -6.83, "lower_mark_eV": -8.6, "upper_mark_eV": -4.0}, "O 2p": {"electrons_per_atom": 4.8, "centre_eV": -3.25, "lower_mark_eV": -7.6, "upper_mark_eV": -0.6}}, "shares_within_0.3_eV_of_the_valence_band_top_percent": {"O 2p": 99, "H 1s": 1}, "shares_within_0.3_eV_of_the_conduction_band_bottom_percent": {"O 2p": 56, "N 2p": 38, "H 1s": 2, "the rest": 4}, "shares_of_the_highest_filled_state_percent": {"O 2p": 99}, "shares_of_the_lowest_empty_state_percent": {"O 2p": 54, "N 2p": 37, "H 1s": 4, "the rest": 5}}, "ground_state": {"method": "r²SCAN+rVV10", "program": "our DFT code", "energy_above_hull_meV_per_atom": 0, "magnetic_order": "none"}, "run_times": {"this_property": ["Our DFT code, r²SCAN+rVV10 single point with density of states (54 atoms, 48 k-points, 405-point k-mesh for the density of states): 43 s on 16 vCPUs (AMD EPYC)."]}}